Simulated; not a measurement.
{"formula": "Sn2O(SO4)", "space_group": "P-42_1c", "property": "point defect", "of": {"defect": "In on Sn's site", "site": ["Sn", "8e", 0.0154, 0.2896, 0.757]}, "method": {"name": "HSE06 supercell at one k-point, with the atoms held where r²SCAN left them after a search in PBEsol, and corrected for its size", "program": "VASP 6.6.1, with our DFT code for the band gap and the permittivities, and pydefect 0.10.1 for the correction"}, "notes": ["This In has no valence electron left to give once the defect's charge is +1, so at +3 the further holes are on the host's atoms. Only the nearest neighbours are listed, so longer bonds may be left out.", "The remaining notes are on the crystal's structure and ground state.", "The gap in r²SCAN is typically 20 to 30% too narrow, by our tests."], "caution": "Some of these results are doubtful; see the notes after them.", "values": {"host_band_gap_eV": 4.59, "stable_charges": [3, 1, -1], "transition_levels": [{"charges": "+3/+1", "above_valence_band_eV": 0.97, "below_conduction_band_eV": 3.62}, {"charges": "+1/-1", "above_valence_band_eV": 1.89, "below_conduction_band_eV": 2.71}]}, "structure": {"cell": {"a": 10.979, "c": 8.974}, "sites": [["Sn", "8e", 0.005, 0.1618, 0.1337], ["Sn", "8e", 0.0154, 0.2896, 0.757], ["S", "8e", 0.2072, 0.7925, 0.5078], ["O", "8e", 0.0169, 0.1266, 0.8881], ["O", "8e", 0.102, 0.8322, 0.5989], ["O", "8e", 0.1521, 0.321, 0.438], ["O", "8e", 0.1583, 0.7151, 0.0055], ["O", "8e", 0.1653, 0.1871, 0.65]], "relaxed_in": "r²SCAN", "starting_structure": "a calculated one from the Materials Project"}, "ground_state": {"method": "r²SCAN", "program": "our DFT code", "energy_above_hull_meV_per_atom": 164, "magnetic_order": "none"}, "notes_on_the_results": {"notes": ["Charges from +3 to −1 were calculated, in a supercell of 128 atoms whose images lie 14.2 Å apart. There, at one mean-value k-point, away from Γ, VASP relaxed 18 defect structures with PBEsol, and then, with r²SCAN, the best at each charge that the defect held. A relaxation stops, often at its first step in the second functional, once it is predicted to gain under 4 meV more in the first or 8 meV in the second, and that gain is counted. One that runs out of steps may have up to 50 meV left. The size correction (after Kumagai and Oba) uses a static permittivity of 15.7 to 17.3 by axis. Of two sites it is on the one that is lowest at a charge of −1, by 0.16 eV in PBEsol. Its other charges were started only there, and on another site its levels may differ.", "VASP then ran HSE06 on five of the defect's structures and on the perfect cell, with the atoms held. Those are the states that were stable in r²SCAN or might become so, and the hybrid hasn't tested any other charge. The valence-band top is the perfect cell's highest level, moved by r²SCAN's step from its k-point to the true top, and the gap of 4.6 eV is HSE06's by our DFT code. These values leave out spin–orbit coupling, which narrows the ground state's gap by 0.02 eV.", "As the Fermi level rises through the gap, the defect's charge goes from +3 to +1, then −1. (+3/+1) lies 0.97 eV above the valence-band top and 3.62 eV below the conduction-band bottom. It takes more than one electron at once (negative U), and there the charge +2 lies 0.43 eV higher. (+1/−1) lies 1.89 eV above the valence-band top and 2.71 eV below the conduction-band bottom. It takes more than one electron at once (negative U), and there the charge 0 lies 0.21 eV higher.", "Counting from the valence-band top, the study from r²SCAN's energies, in the same gap, has (+3/+1) at 0.95 eV; (+1/−1) at 1.86 eV.", "At a charge of −1, it has 4 O at 2.48 to 2.67 Å, where Sn had 4 O at 2.14 to 2.50 Å, and lies 0.3 Å off the site. At a charge of +1, it has 6 O at 2.10 to 2.32 Å, where Sn had 4 O at 2.14 to 2.50 Å, and lies 0.4 Å off the site, and 2 O atoms have moved 1.5 to 1.6 Å towards the defect's site. At a charge of +3, it has 6 O at 2.12 to 2.27 Å, where Sn had 4 O at 2.14 to 2.50 Å, and lies 0.7 Å off the site, and 2 O atoms have moved 2.2 to 2.4 Å off their sites.", "At a charge of +3, HSE06 leaves a force of 0.7 eV/Å, net of any in the perfect cell, on an atom, so that state might gain up to some tenths of an eV by relaxing.", "In the study in r²SCAN, the last hole at a charge of +3 is bound hardly more deeply, if at all, than one that traps itself in the perfect crystal, which gains 1.01 eV with its self-interaction avoided. So it may belong or pass to the host, and that charge may not be stable. HSE06 often makes so wide a gap too narrow, by a few tenths of an eV or, in the widest, by over 2 eV, so levels may lie further from one edge or both than is given, and one just inside the true gap may be missed.", "The remaining notes are on the crystal's structure and ground state.", "Learned potentials relaxed some other structures of this formula and put them higher, and DFT didn't calculate them, so one may still be lower."], "on_the_method": {"known_error": "Twenty donors' levels were 0.13 eV from measured ones on average, but the eight deeper than 0.1 eV were 0.3 off and the worst 1.2."}}, "run_times": {"this_property": ["Our DFT code, r²SCAN single point, 2 runs (64 atoms): 30 s (3×3×3 k-mesh) and 2.2 min (54 k-points) on 4 vCPUs (Intel Xeon).", "Our DFT code, HSE06 single point (64 atoms, 4 k-points): 5.3 min on 32 vCPUs (Intel Xeon).", "Our DFT code, r²SCAN single point with band energies (64 atoms, 16 k-points, bands at 4 k-points): 25 s on 16 vCPUs (Intel Xeon).", "Our DFT code, r²SCAN DFPT Γ-point phonons, permittivity and Born charges with their ground state (64 atoms, 3×3×3 k-mesh, further k-points of its own for the field's response): 9.2 min on 16 vCPUs (AMD EPYC).", "pydefect, finite-size charge corrections, 24 runs: 2 to 3 s each on 4 vCPUs, summing to 56 s.", "Its runs, timed or not, include those on the perfect crystal, and the semilocal search for the defect's structures."]}}